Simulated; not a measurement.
{"formula": "Ca5N2S2", "space_group": "C2/m", "property": "Bader charges", "method": {"name": "r²SCAN, with Bader's analysis of the density", "program": "our DFT code", "known_error": "In our tests on over 100 crystals, our DFT code's and VASP's mean charges of an element differed by 0.01 e in the median, and by about 0.3 e at most, in perchlorates, where our DFT code's match a calculation with all the electrons."}, "notes": ["A Bader charge is not an oxidation state: in a salt it's usually smaller, and in an alloy it also counts how the atoms share the space.", "Our own script averages the atoms' charges, and gives any maximum of the density on a bond between two like atoms of a non-metal or metalloid to those atoms.", "The remaining notes are on the crystal's structure and ground state.", "The gap in r²SCAN is typically 20 to 30% too narrow, by our tests."], "structure": {"cell": {"a": 13.064, "b": 4.607, "c": 7.53, "beta": 124.93}, "sites": [["Ca", "2a", 0, 0, 0], ["Ca", "4i", 0.1191, 0, 0.7338], ["Ca", "4i", 0.3518, 0, 0.6208], ["N", "4i", 0.1126, 0, 0.4173], ["S", "4i", 0.3768, 0, 0.0327]], "relaxed_in": "r²SCAN", "starting_structure": "a calculated one from the Alexandria database"}, "values": {"mean_charges_e": {"Ca": 1.44, "N": -2.06, "S": -1.54}, "mean_basin_volumes_Å3": {"Ca": 13.9, "N": 24.2, "S": 33.9}}, "ground_state": {"method": "r²SCAN", "program": "our DFT code", "energy_above_hull_meV_per_atom": 63, "magnetic_order": "none"}, "run_times": {"this_property": ["Our DFT code, r²SCAN single point with Bader charges (9 atoms, 192 k-points): 12 s on 4 vCPUs (AMD EPYC)."]}}